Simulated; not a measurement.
{"formula": "ScInO3", "space_group": "R-3", "property": "point defect", "of": {"defect": "N on O's site"}, "method": {"name": "r²SCAN supercell at one k-point, searched from several starting structures in PBEsol, relaxed in VASP, given its energies by single points in our DFT code, corrected for its size, and set against HSE06's band edges", "program": "VASP 6.6.1 for the supercells' structures, with our DFT code for their energies, our DFT code for the band edges and the permittivity, and pydefect 0.10.1 for the correction", "known_error": "Twenty-four acceptors' levels were 0.26 eV from measured ones on average, and mostly too deep; formation energies were 0.5 eV off for Schottky and Frenkel pairs, nearly all in halides, and a like calculation of neutral oxygen vacancies was 0.8 eV off. All those tests but the oxygen vacancies' had VASP's energies for the supercells, and not our DFT code's. The cells weren't relaxed again in our DFT code, which would usually change the energies only slightly. A capture's relaxation and emission peak are more sensitive to that."}, "notes": ["Charges from +3 to −1 were calculated, in a supercell of 60 atoms whose images lie 9.6 Å apart. There, at one mean-value k-point, away from Γ, VASP relaxed 19 defect structures with PBEsol, and then, with r²SCAN, the best at each charge that the defect held. A relaxation stops, often at its first step in the second functional, once it is predicted to gain under 4 meV more in the first or 8 meV in the second, and that gain is counted. One that runs out of steps may have up to 50 meV left. The size correction (after Kumagai and Oba) uses a static permittivity of 14.4 to 16.0 by axis.", "No charge more positive than +3 was calculated, though it may reach one, so a level may be missing, and the formation energy too high. Only the nearest neighbours are listed, so longer bonds may be left out. HSE06 often makes so wide a gap too narrow, by a few tenths of an eV or, in the widest, by over 2 eV, so levels may lie further from one edge or both than is given, and one just inside the true gap may be missed. The edges' error also passes into the formation energies of charged states, and of those with a shallow or localised carrier.", "The remaining notes are on the crystal's structure and ground state.", "The gap in r²SCAN is typically 20 to 30% too narrow, by our tests."], "caution": "Some of these results are doubtful; see the notes after them.", "structure": {"cell": {"a": 5.418, "c": 14.408}, "sites": [["Sc", "6c", 0, 0, 0.1455], ["In", "6c", 0, 0, 0.3579], ["O", "18f", 0.0082, 0.3029, 0.7519]], "relaxed_in": "r²SCAN", "starting_structure": "a calculated one from the Open Quantum Materials Database"}, "values": {"host_band_gap_eV": 4.88, "stable_charges": null, "transition_levels": [{"charges": "+3/0", "above_valence_band_eV": null, "below_conduction_band_eV": null}, {"charges": "0/-1", "above_valence_band_eV": 2.31, "below_conduction_band_eV": 2.57}], "formation_energy_with_fermi_level_at_valence_band_top_eV": {"+3": null, "+1": null, "0": 3.22, "-1": 5.53}, "formation_energy_with_fermi_level_in_mid_gap_eV": 3.09, "growth_for_these_energies": {"favours_the_defect": "most", "chemical_potentials_from_elements_at_0_K_eV": {"N": -1.03, "O": -3.07}, "in_equilibrium_with": ["the phases into which the crystal would decompose, in its place", "N₂ gas at 1000 K and 1 bar", "solid In₂O₃ from the Materials Project", "solid InO from Alexandria"]}, "unpaired_electrons": {"+3": null, "0": 1, "-1": 0}, "capture_of_a_carrier": {"charge_before": 0, "captures": "electron", "zero_phonon_line_eV": 2.57, "relaxation_energy_eV": null, "mean_phonon_energy_meV": null, "huang_rhys_factor": null, "classical_barrier_to_nonradiative_capture_eV": null, "emission_peak_if_radiative_eV": null, "emission_width_at_300_K_eV": null}}, "ground_state": {"method": "r²SCAN", "program": "our DFT code", "energy_above_hull_meV_per_atom": 37, "magnetic_order": "none"}, "notes_on_the_results": {"notes": ["Aligned by the mean electrostatic potential, HSE06's valence-band top lies 0.70 eV below r²SCAN's, and its conduction-band bottom 0.27 eV above r²SCAN's, whose gap is 3.91 eV with the supercell's settings. Unless it is said below, a deep level stays put while those edges move, so its depth changes by that edge's shift.", "The formation energies and levels are from single points in our DFT code with r²SCAN, at the same k-point, on the structures that VASP relaxed: the perfect cell's and the defect's at charges of +3, +2, +1, 0 and −1. The elements' energies are our DFT code's too, as the chemical potentials are. The structures, the spins, the orbitals that decide which states count and the relaxation that follows a capture are VASP's. So are r²SCAN's own gap and band edges above.", "At a charge of −1, it has 2 Sc at 2.04 to 2.14 Å and 2 In at 2.09 to 2.19 Å, where O had 2 Sc at 2.07 to 2.19 Å and 2 In at 2.13 to 2.26 Å. At a charge of 0, with one unpaired electron and 77% of the atoms' spin on one N, it has 2 In at 2.12 to 2.27 Å and 2 Sc at 2.15 to 2.25 Å, where O had 2 Sc at 2.07 to 2.19 Å and 2 In at 2.13 to 2.26 Å. At a charge of +3, it has 2 O at 1.45 Å and 1 In at 2.26 Å, where O had 2 Sc at 2.07 to 2.19 Å and 2 In at 2.13 to 2.26 Å (of which 2 Sc are now 2.35 to 2.46 Å away and 1 In is now 3.56 Å away), and lies 1.3 Å off the site, and 2 O atoms have moved 0.7 to 0.8 Å towards the defect's site.", "These energies put the crystal 37 meV per atom above its competing phases of other formulas, so it is taken as level with them, which narrows the chemical potentials' range or fixes them.", "At a charge of 0 the defect can capture an electron from the conduction-band bottom, which frees 2.57 eV. The energy that the atoms then give to phonons is too sensitive to the small forces that were left on the initial structure, so it isn't given, and nor is what follows from it. Any error in HSE06's gap passes into these energies.", "N₂ and O₂ are taken as no richer than at 1000 K and 1 bar, and all else is at 0 K. With the Fermi level near enough to the valence-band top its energy is below zero, so it would form until it had pushed the Fermi level back.", "With two or more holes, this defect may have a lower structure than the search found, since the atoms around it can then bond or move in more ways than were tried. So the values that this is likeliest to change aren't given, and the others are for the structures that were found."]}, "run_times": {"this_property": ["Our DFT code, r²SCAN single point, 7 runs: from 6 s (10 atoms, 98 k-points) to 83 s (60 atoms, 1 k-point, spin-polarised, charged cell) on 4 vCPUs (Intel Xeon), summing to 5.7 min.", "Our DFT code, HSE06 single point with band energies (10 atoms, 50 k-points, bands at 2 k-points): 25 s on 16 vCPUs (AMD EPYC).", "Our DFT code, r²SCAN single point with band energies (10 atoms, 196 k-points, bands at 4 k-points): 4 s on 4 vCPUs (AMD EPYC 9R45).", "Our DFT code, r²SCAN DFPT Γ-point phonons, permittivity and Born charges with their ground state (10 atoms, 98 k-points, further k-points of its own for the field's response): 34 s on 4 vCPUs (Intel Xeon Platinum 8488C).", "pydefect, finite-size charge corrections, 24 runs: 2 to 3 s each on 4 vCPUs, summing to 49 s.", "Its runs, timed or not, include those on the perfect crystal, and any on an element, but not those behind its hull of competing phases."]}}